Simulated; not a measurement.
{"formula": "AgRuO3", "space_group": "R-3", "property": "lattice thermal conductivity", "of": {"temperature_K": 600}, "method": {"name": "the phonons' Boltzmann equation by relaxation times, with three-phonon and isotope scattering but none by spins, and wave-like tunnelling between branches, on forces from r²SCAN", "program": "The DFT code and phono3py 4.13, with our own scripts for the force constants", "known_error": "In our tests near 300 K, some in PBEsol, crystals that were too anharmonic for this method or had imaginary modes came out at 0.3 to 4 times the measured value."}, "notes": ["The crystal is taken as perfectly ordered, and any mixing of its elements on one kind of site, as in a solid solution, would usually lower the conductivity, and greatly if their masses differ widely.", "The forces are those of the antiferromagnetic state that was calculated, at 0 K. Heat that the spins carry is left out, and so is their scattering of phonons. That scattering would lower the lattice's part, above all where the spins are disordered. In our test at 300 K, MnF₂, MnO and MnTe, and NiO and Fe₂O₃ with a U, came out at 0.7 to 1.4 times their measured conductivities, but Cr₂O₃ at 3.4 times.", "Wavevectors q are in the reciprocal axes of the conventional cell.", "The remaining notes are on the crystal's structure and ground state.", "r²SCAN can choose the wrong magnetic order, or give one to a crystal that really has none."], "caution": "Some of these results are doubtful; see the notes after them.", "values": {"conductivity_W_per_m_K": null}, "structure": {"cell": {"a": 5.244, "c": 15.988}, "sites": [["Ag", "6c", 0, 0, 0.1382], ["Ru", "6c", 0, 0, 0.3377], ["O", "18f", 0.0065, 0.3843, 0.9334]], "relaxed_in": "r²SCAN", "starting_structure": "a calculated one from the Open Quantum Materials Database"}, "ground_state": {"method": "r²SCAN", "program": "dft", "energy_above_hull_meV_per_atom": 0, "magnetic_order": "antiferromagnetic"}, "notes_on_the_results": {"notes": ["The conductivity isn't settled, since the fitted force constants give imaginary phonons, among them one of 4i cm⁻¹ at q = (0, 0, 1/2) (in the Brillouin zone of R-3), moving the atoms mostly perpendicular to c, with 41% of its kinetic energy on Ru, 39% on Ag and 20% on O, which may be the fit's error or a real instability.", "With the imaginary modes simply left out, phono3py gives 1.8 W/(m K) at 600 K, as a mean over directions, with principal values from 0.90 to 2.2. That is by relaxation times and tunnelling, and without four-phonon scattering. It may be far off, and counts as no value. In our test in DFT, five real crystals with modes of up to 110i cm⁻¹ came out at 0.3 to 1.9 times their measured conductivities.", "In its harmonic spectrum, by frozen waves, a mode at Γ or on the zone's boundary is too soft, beside the calculation's noise, to be sure of its frequency or that it's real.", "The remaining notes are on the crystal's structure and ground state.", "Without a U, the gap in r²SCAN of a compound with moments on an open d shell can be several times too narrow.", "The ground state leaves out spin–orbit coupling, which is strong on Ru, and can change or remove the moments, and with them the order and any gap."]}, "run_times": {"this_property": ["Drawing of randomly displaced supercells: 2 s on 4 vCPUs (Intel Xeon).", "r²SCAN single point, 132 runs (spin-polarised): from 10 s (30 atoms, 16 k-points) to 39 s (50 atoms, 20 k-points) on 16 vCPUs (AMD EPYC), summing to 42 min.", "r²SCAN single point, 14 runs (30 atoms, 12 k-points, spin-polarised): 24 to 29 s each on 4 vCPUs (AMD EPYC), summing to 6.0 min.", "PBEsol+U single point, 5 runs (10 atoms, spin-polarised): from 6 s (50 k-points, light settings) to 24 s (400 k-points) on 4 vCPUs (AMD EPYC), summing to 67 s.", "PBEsol+U relaxation (10 atoms, 196 k-points, spin-polarised, 6 steps): 14 s on 16 vCPUs (AMD EPYC).", "PBEsol+U search for the lowest filling of the orbitals (10 atoms, 25 k-points, spin-polarised, light settings): 5 s on 4 vCPUs (AMD EPYC).", "PBEsol+U single point with band energies (10 atoms, 7×7×7 k-mesh, bands at 174 k-points, spin-polarised): 16 s on 16 vCPUs (AMD EPYC).", "PBEsol+U single point with band energies, 3 runs (10 atoms, 7×7×7 k-mesh, spin-polarised): from 22 s (bands at 15 k-points) to 29 s (bands at 45 k-points) on 4 vCPUs (AMD EPYC), summing to 76 s.", "PBEsol+U DFPT permittivity and Born charges with their ground state (10 atoms, 7×7×7 k-mesh, 9×9×9 k-mesh for the density and further k-points of its own for the field's response, spin-polarised): 4.0 min on 16 vCPUs (AMD EPYC).", "phono3py, harmonic phonons, after a fit of force constants to given forces (10 atoms, 1,089 q-points): 44 s on 16 vCPUs (AMD EPYC).", "phono3py, phonon Boltzmann transport by relaxation times with three-phonon scattering, after a fit of force constants to given forces (10 atoms, 1,089 q-points): 3.3 min on 16 vCPUs (AMD EPYC).", "Together these used 14 vCPU-hours."]}}